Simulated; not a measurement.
{"formula": "Ca2SnO4", "space_group": "Imma", "property": "point defect", "of": {"defect": "F on O's site", "site": ["O", "8i", 0.24, 0.25, 0.0364]}, "method": {"name": "r²SCAN supercell at one k-point, searched from several starting structures in PBEsol, corrected for its size, and set against HSE06's band edges", "program": "VASP 6.6.1, with our DFT code for the band edges and the permittivity, and pydefect 0.10.1 for the correction"}, "notes": ["The remaining notes are on the crystal's structure and ground state.", "The gap in r²SCAN is typically 20 to 30% too narrow, by our tests."], "caution": "Some of these results are doubtful; see the notes after them.", "values": {"host_band_gap_eV": 3.74, "stable_charges": null, "transition_levels": [{"charges": "+1/0", "above_valence_band_eV": null, "below_conduction_band_eV": null}, {"charges": "0/-1", "above_valence_band_eV": null, "below_conduction_band_eV": null}], "formation_energy_with_fermi_level_at_valence_band_top_eV": {"+1": -2.18, "0": null, "-1": 4.32}, "formation_energy_with_fermi_level_in_mid_gap_eV": -0.31, "growth_for_these_energies": {"favours_the_defect": "most", "chemical_potentials_from_elements_at_0_K_eV": {"F": -4.66, "O": -3.03}, "in_equilibrium_with": ["the phases into which the crystal would decompose, in its place", "elemental Sn", "solid CaO from the Materials Project", "solid CaSnO₃ from the Materials Project", "solid CaF₂ from the Materials Project"]}, "unpaired_electrons": {"+1": 0, "0": 1, "-1": 0}}, "structure": {"cell": {"a": 6.474, "b": 6.645, "c": 9.523}, "sites": [["Ca", "4a", 0, 0, 0], ["Ca", "4e", 0, 0.25, 0.6114], ["Sn", "4c", 0.25, 0.25, 0.25], ["O", "8h", 0, 0.0373, 0.2486], ["O", "8i", 0.24, 0.25, 0.0364]], "relaxed_in": "r²SCAN", "starting_structure": "a guess, made by putting other elements into another crystal's structure, and relaxing or resizing it with learned potentials"}, "ground_state": {"method": "r²SCAN", "program": "our DFT code", "energy_above_hull_meV_per_atom": 77, "magnetic_order": "none"}, "notes_on_the_results": {"notes": ["Charges from +1 to −1 were calculated, in a supercell of 70 atoms whose images lie 9.5 Å apart. There, at one mean-value k-point, away from Γ, VASP relaxed 13 defect structures with PBEsol, and then, with r²SCAN, the best at each charge that the defect held. A relaxation stops, often at its first step in the second functional, once it is predicted to gain under 4 meV more in the first or 8 meV in the second, and that gain is counted. One that runs out of steps may have up to 50 meV left. The size correction (after Kumagai and Oba) uses a static permittivity of 8.2 to 10.6 by axis. Of two sites it is on the one that is lowest at a charge of +1, by 0.33 eV in PBEsol. Its other charges were started only there, and on another site its levels may differ.", "Aligned by the mean electrostatic potential, HSE06's valence-band top lies 0.78 eV below r²SCAN's, and its conduction-band bottom 0.26 eV above r²SCAN's, whose gap is 2.69 eV with the supercell's settings. These values leave out spin–orbit coupling, which hardly changes the ground state's gap. Unless it is said below, a deep level stays put while those edges move, so its depth changes by that edge's shift.", "The charges' crossing (+1/−1) lies 3.25 eV above the valence-band top.", "At a charge of +1, it has 3 Ca at 2.26 to 2.37 Å and 1 Sn at 2.28 Å, where O had 1 Sn at 2.04 Å and 3 Ca at 2.19 to 2.30 Å. At a charge of −1, it has 3 Ca at 2.17 to 2.29 Å, where O had 1 Sn at 2.04 Å and 3 Ca at 2.19 to 2.30 Å (of which 1 Sn is now 3.44 Å away), and lies 1.5 Å off the site. At a charge of 0 the defect has the localised electron. 39% of its orbital is on one Sn, with 46% in all on four O nearby. The Sn's 5 bonds to O, of 2.00 to 2.10 Å, lengthen by between 0.01 and 0.15 Å, and its bond to F, of 2.28 Å, lengthens by 0.85 Å.", "These energies put the crystal 51 meV per atom above its competing phases of other formulas, so it is taken as level with them, which narrows the chemical potentials' range or fixes them.", "The following capture's numbers are only for information, and aren't settled, since the energy of one of its two charges isn't. At a charge of 0 the defect can capture a hole from the valence-band top, which frees 3.05 eV. The atoms then move, by 4.5 amu^½ Å in mass-weighted distance, and give 1.75 eV to phonons, so the emission peaks at 1.29 eV. Of that relaxation, 0.35 eV is the correction for the cell's size, mostly for the ions' polarisation beyond it. The motion and its forces are only those within the cell. By the forces that set off that motion, the phonons' mean energy is 44 meV, and so the Huang–Rhys factor is 40. That makes the band 0.65 eV wide at half its height in the cold, and 0.79 eV at 300 K. The two states' parabolas cross 0.24 eV up, which is the classical barrier to capture without light. Any error in HSE06's gap passes into these energies.", "At a charge of 0 the electron is loosely trapped. In our tests such ones came out up to 1.1 eV deeper than in HSE06, so that charge's energy and levels aren't settled.", "These numbers aren't settled, and are only for information. The charges that came out stable are +1, 0 and −1. With the Fermi level at the valence-band top, the formation energy came out at 0.87 eV at a charge of 0. A localised carrier's energy is from an orbital of the distorted cell without it, and moves with its band edge from r²SCAN to HSE06. Counted from the valence-band top, the runs put the level (+1/0) at 3.05 eV and the level (0/−1) at 3.45 eV.", "F₂ and O₂ are taken as no richer than at 1000 K and 1 bar, and all else is at 0 K. With the Fermi level less than 2.18 eV above the valence-band top its energy is below zero, so it would form until it had pushed the Fermi level back. No growth is in equilibrium with so unstable a crystal. Its own atoms' chemical potentials are on average 0.05 eV higher than those that are used, and one element's may be many times that, which would shift the formation energies, but not the levels.", "Only the nearest neighbours are listed, so longer bonds may be left out. HSE06 often makes so wide a gap too narrow, by a few tenths of an eV or, in the widest, by over 2 eV, so levels may lie further from one edge or both than is given, and one just inside the true gap may be missed. The edges' error also passes into the formation energies of charged states, and of those with a shallow or localised carrier.", "The remaining notes are on the crystal's structure and ground state.", "The crystal lies 77 meV per atom above another structure of this formula, a measured one (COD 1529022) in space group Pbam."], "on_the_method": {"known_error": "Twenty donors' levels were 0.15 eV from measured ones on average, but the seven deeper than 0.1 eV were 0.4 off and the worst 1.4; formation energies were 0.5 eV off for Schottky and Frenkel pairs, nearly all in halides, and a like calculation of neutral oxygen vacancies was 0.8 eV off."}}, "run_times": {"this_property": ["Our DFT code, r²SCAN single point (14 atoms, 48 k-points): 10 s on 4 vCPUs (AMD EPYC).", "Our DFT code, HSE06 single point with band energies (14 atoms, 48 k-points, bands at 2 k-points): 51 s on 16 vCPUs (AMD EPYC).", "Our DFT code, r²SCAN single point with band energies (14 atoms, 5×5×5 k-mesh, bands at 4 k-points): 15 s on 4 vCPUs (AMD EPYC).", "Our DFT code, r²SCAN DFPT Γ-point phonons, permittivity and Born charges with their ground state (14 atoms, 48 k-points, further k-points of its own for the field's response): 21 s on 16 vCPUs (AMD EPYC).", "pydefect, finite-size charge corrections, 15 runs: 2 to 4 s each on 4 vCPUs (AMD EPYC), summing to 35 s.", "Its runs, timed or not, include those on the perfect crystal, and any on an element, but not those behind its hull of competing phases."]}}